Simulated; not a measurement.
{"material": "amorphous Al₀.₆Ge₀.₄O₁.₇ on GaN", "family": "amorphous insulators on GaN and silicon carbide", "design": {"channel": "GaN", "host": "Al", "guest": "Ge", "share": 0.4, "nitrogen": 0}, "what": "one cell of amorphous Al₀.₆Ge₀.₄O₁.₇", "formula": "Al26Ge17O73", "method": "Quenched from the melt with the learned potential PET-MAD, which also gave the vibrations, and relaxed with its cell in r²SCAN (our DFT code). The gap with vibrations is from one snapshot, so its difference from the gap at rest is noisy. A gap is at Γ. It passes over one filled level for every 20 anions, and up to as many empty ones that are spread over fewer than ten atoms. The optical permittivity is from r²SCAN in VASP.", "check_against_measurements": {"summary": "Barriers for holes were compared with 18 photoemission values from three groups, mostly of simple oxides on GaN. A change of insulator within one group's values was 0.63 eV off, against 1.03 eV for predicting no change, but among the metal oxides alone it was hardly better than predicting no change. Barriers for electrons failed the same check (1.6 eV off, no better than no change), and oxynitrides, the interface's own dipole and the other properties are unchecked.", "properties": {"barrier for holes": {"bar": "missed, with an error in a change of 0.63 eV, where 0.5 was allowed and predicting no change gives 1.03", "least_change_taken_as_resolved": "0.65 eV"}}, "failed": {"barrier for electrons": "an error in a change of 1.63 eV, against a bar of 0.50 and 1.60 for predicting no change"}}, "known_limit": "Against 12 measured cases on GaN and SiC, ten of this method's conduction edges were within about 0.8 eV, as often high as low. MgO's was about 3 eV too low, and that of an oxide of Al and Ti 1.5 eV too high. So a change in the barrier for electrons between insulators was no better than predicting none.", "caveats": ["By our own rule, a cell is partly crystallised if its cations' strongest Bragg peak is over half a perfect crystal's. Glassy ones have 0.15 to 0.4 of it, and some lie between.", "The hybrid's gaps of these glasses can miss those of real films by about 2 eV either way. Silica's is 9.9 eV against a measured 8.9 (Afanas'ev and Stesmans, 2000), and MgO's barriers on GaN are 2.3 eV for holes and 0.1 for electrons, against a measured 1.2 and 2.8 (Supardan and colleagues, 2019)."], "quench_ps": 14.4, "partly_crystallised": false, "density_g_cm3": 3.296, "optical_permittivity_zz": 2.631, "gap_ev": {"r2scan": 3.756, "hse06": 4.919, "dielectric_dependent_pbe0": 7.03, "dielectric_dependent_pbe0_with_vibrations": 6.611}, "cations": {"Al": {"anions_around": 4.308, "median_bond_angstrom": 1.812}, "Ge": {"anions_around": 4.294, "median_bond_angstrom": 1.773}}, "largest_force_left_ev_angstrom": 0.051, "structure_from_learned_potential": {"lattice_angstrom": [[11.638, 0.0, 0.0], [0.0, 11.638, 0.0], [0.0, 0.0, 11.638]], "sites_fractional": [["Al", 0.8899, 0.4661, 0.6353], ["O", 0.4205, 0.3305, 0.7506], ["O", 0.7387, 0.9481, 0.1338], ["O", 0.5738, 0.5456, 0.7894], ["O", 0.3613, 0.1125, 0.6923], ["O", 0.6073, 0.1838, 0.7095], ["Al", 0.3479, 0.6831, 0.8905], ["Al", 0.5553, 0.5479, 0.1604], ["O", 0.4474, 0.5249, 0.6159], ["Ge", 0.7243, 0.8919, 0.7439], ["O", 0.2075, 0.6101, 0.2466], ["O", 0.4831, 0.418, 0.167], ["Ge", 0.4285, 0.0448, 0.9734], ["Ge", 0.0767, 0.0938, 0.0235], ["O", 0.9502, 0.0335, 0.9626], ["O", 0.9917, 0.2215, 0.0662], ["O", 0.4738, 0.2618, 0.2989], ["Ge", 0.0175, 0.7737, 0.2676], ["O", 0.1958, 0.1239, 0.9348], ["O", 0.8568, 0.8, 0.5271], ["Al", 0.7159, 0.0289, 0.9994], ["Al", 0.9024, 0.8863, 0.8993], ["O", 0.95, 0.2338, 0.8285], ["O", 0.0434, 0.8364, 0.8999], ["Al", 0.3673, 0.3462, 0.2377], ["Al", 0.4147, 0.8814, 0.7509], ["O", 0.8761, 0.3861, 0.2743], ["O", 0.3511, 0.9662, 0.8663], ["O", 0.8137, 0.794, 0.9872], ["O", 0.8009, 0.4334, 0.4999], ["O", 0.798, 0.664, 0.1534], ["O", 0.5179, 0.7587, 0.5739], ["O", 0.2689, 0.257, 0.172], ["O", 0.9406, 0.602, 0.65], ["Al", 0.0318, 0.2322, 0.7089], ["Ge", 0.6816, 0.5301, 0.4817], ["O", 0.4459, 0.1782, 0.9186], ["O", 0.1503, 0.2438, 0.4773], ["O", 0.6811, 0.6101, 0.6033], ["Al", 0.9947, 0.2924, 0.208], ["Al", 0.3342, 0.5978, 0.3231], ["O", 0.5613, 0.0552, 0.2979], ["Ge", 0.1342, 0.3833, 0.5285], ["O", 0.2871, 0.0594, 0.3244], ["O", 0.2732, 0.3955, 0.5843], ["O", 0.0892, 0.4075, 0.1964], ["Ge", 0.6998, 0.4581, 0.8384], ["Al", 0.8877, 0.187, 0.9508], ["O", 0.0265, 0.1745, 0.2945], ["O", 0.5669, 0.9967, 0.0197], ["Al", 0.5907, 0.9764, 0.1738], ["Al", 0.8367, 0.8213, 0.1405], ["Al", 0.533, 0.2491, 0.8212], ["Ge", 0.7708, 0.7805, 0.4123], ["O", 0.7624, 0.9719, 0.8698], ["Al", 0.5343, 0.1773, 0.4067], ["O", 0.8666, 0.8246, 0.3014], ["O", 0.323, 0.6533, 0.4615], ["Ge", 0.1329, 0.8304, 0.7859], ["Al", 0.077, 0.9788, 0.6105], ["Al", 0.3358, 0.255, 0.6374], ["O", 0.341, 0.4462, 0.3558], ["Al", 0.4143, 0.4253, 0.4967], ["O", 0.1869, 0.2264, 0.7239], ["O", 0.0093, 0.1121, 0.6155], ["O", 0.643, 0.8478, 0.3997], ["O", 0.6139, 0.3513, 0.8916], ["O", 0.017, 0.3693, 0.6302], ["O", 0.9905, 0.825, 0.1327], ["O", 0.1364, 0.8197, 0.3402], ["O", 0.7914, 0.4154, 0.7328], ["O", 0.4516, 0.6361, 0.2347], ["O", 0.6782, 0.48, 0.2242], ["O", 0.2317, 0.7289, 0.8086], ["O", 0.5089, 0.8603, 0.2166], ["O", 0.5592, 0.4642, 0.4206], ["Ge", 0.2489, 0.0988, 0.7935], ["O", 0.1103, 0.007, 0.465], ["Ge", 0.268, 0.1101, 0.188], ["Ge", 0.5939, 0.0562, 0.6391], ["Ge", 0.0978, 0.521, 0.288], ["O", 0.5317, 0.0518, 0.5015], ["O", 0.5496, 0.9495, 0.7399], ["O", 0.1564, 0.9838, 0.744], ["Ge", 0.375, 0.773, 0.5292], ["O", 0.7542, 0.6245, 0.38], ["O", 0.142, 0.0371, 0.1425], ["O", 0.7281, 0.9847, 0.6253], ["O", 0.8928, 0.212, 0.4674], ["O", 0.6714, 0.2675, 0.3702], ["O", 0.3501, 0.5341, 0.8678], ["O", 0.0868, 0.4894, 0.4368], ["O", 0.5881, 0.6625, 0.0647], ["O", 0.3713, 0.8787, 0.4152], ["Al", 0.5875, 0.3668, 0.2853], ["Al", 0.813, 0.3129, 0.3987], ["O", 0.0634, 0.8263, 0.6439], ["O", 0.3162, 0.8607, 0.6359], ["Ge", 0.4311, 0.4801, 0.7588], ["O", 0.4538, 0.7377, 0.7898], ["Al", 0.2223, 0.9382, 0.3789], ["O", 0.3755, 0.0371, 0.1111], ["Al", 0.5179, 0.9284, 0.3757], ["Al", 0.4671, 0.7473, 0.128], ["Ge", 0.0303, 0.1539, 0.4454], ["Al", 0.8191, 0.547, 0.2508], ["O", 0.7655, 0.5417, 0.9403], ["O", 0.9769, 0.6187, 0.2816], ["O", 0.8734, 0.842, 0.7521], ["O", 0.4412, 0.2722, 0.5188], ["Al", 0.9274, 0.7462, 0.6443], ["O", 0.3687, 0.7474, 0.021], ["O", 0.6757, 0.7531, 0.7716], ["Ge", 0.5702, 0.6763, 0.6938], ["Al", 0.7355, 0.6652, 0.0127], ["O", 0.7532, 0.1703, 0.006]]}, "structure_after_r2scan": {"lattice_angstrom": [[11.525, -0.092, 0.093], [-0.092, 11.467, -0.27], [0.093, -0.27, 11.841]], "sites_fractional": [["Al", 0.8868, 0.4663, 0.6319], ["O", 0.4202, 0.3331, 0.752], ["O", 0.7359, 0.9523, 0.1334], ["O", 0.5773, 0.5462, 0.7926], ["O", 0.3617, 0.1162, 0.6919], ["O", 0.6088, 0.1899, 0.705], ["Al", 0.3428, 0.6897, 0.8909], ["Al", 0.5556, 0.5394, 0.1592], ["O", 0.4515, 0.5332, 0.6256], ["Ge", 0.7212, 0.896, 0.7418], ["O", 0.2087, 0.6095, 0.2565], ["O", 0.4804, 0.4091, 0.1719], ["Ge", 0.4292, 0.0444, 0.9707], ["Ge", 0.0804, 0.0911, 0.0202], ["O", 0.9518, 0.0337, 0.9572], ["O", 0.998, 0.2194, 0.0703], ["O", 0.4697, 0.2577, 0.304], ["Ge", 0.0144, 0.7736, 0.2637], ["O", 0.1983, 0.1324, 0.9342], ["O", 0.8628, 0.8017, 0.5207], ["Al", 0.7183, 0.031, 0.0026], ["Al", 0.898, 0.884, 0.8944], ["O", 0.9529, 0.2412, 0.8348], ["O", 0.0393, 0.8331, 0.892], ["Al", 0.3634, 0.338, 0.2431], ["Al", 0.4151, 0.8799, 0.7496], ["O", 0.8776, 0.3794, 0.2744], ["O", 0.3494, 0.964, 0.8652], ["O", 0.813, 0.7937, 0.9883], ["O", 0.8027, 0.4349, 0.4966], ["O", 0.7971, 0.6639, 0.1527], ["O", 0.5214, 0.763, 0.5787], ["O", 0.2641, 0.2468, 0.1761], ["O", 0.9393, 0.6041, 0.6472], ["Al", 0.0299, 0.2387, 0.712], ["Ge", 0.6845, 0.5314, 0.4791], ["O", 0.4453, 0.1775, 0.9155], ["O", 0.1521, 0.2464, 0.4765], ["O", 0.6838, 0.6101, 0.6029], ["Al", 0.9993, 0.2848, 0.2141], ["Al", 0.3372, 0.5934, 0.3251], ["O", 0.5598, 0.0553, 0.2995], ["Ge", 0.1341, 0.3886, 0.5314], ["O", 0.2863, 0.0486, 0.3183], ["O", 0.2731, 0.4034, 0.5887], ["O", 0.0969, 0.4006, 0.2087], ["Ge", 0.701, 0.4563, 0.8356], ["Al", 0.8935, 0.1906, 0.9543], ["O", 0.031, 0.1654, 0.2955], ["O", 0.5676, 0.9993, 0.0186], ["Al", 0.5828, 0.98, 0.1701], ["Al", 0.8357, 0.826, 0.14], ["Al", 0.5303, 0.2496, 0.8189], ["Ge", 0.7715, 0.7846, 0.4113], ["O", 0.7601, 0.9715, 0.8714], ["Al", 0.5326, 0.1792, 0.4097], ["O", 0.8652, 0.8301, 0.3001], ["O", 0.333, 0.6462, 0.4653], ["Ge", 0.1318, 0.8327, 0.7798], ["Al", 0.0737, 0.9824, 0.6123], ["Al", 0.3346, 0.2591, 0.6383], ["O", 0.3381, 0.4426, 0.3604], ["Al", 0.4118, 0.4326, 0.5], ["O", 0.1868, 0.2321, 0.7244], ["O", 0.0051, 0.1162, 0.6169], ["O", 0.6397, 0.8436, 0.4007], ["O", 0.6137, 0.3519, 0.8931], ["O", 0.0165, 0.3725, 0.6323], ["O", 0.9911, 0.8216, 0.1319], ["O", 0.133, 0.8173, 0.3393], ["O", 0.7875, 0.4108, 0.7251], ["O", 0.4504, 0.632, 0.2317], ["O", 0.6785, 0.4754, 0.2228], ["O", 0.2313, 0.733, 0.8054], ["O", 0.5095, 0.8574, 0.2151], ["O", 0.5569, 0.4684, 0.4211], ["Ge", 0.2486, 0.1067, 0.7931], ["O", 0.1135, 0.0074, 0.4698], ["Ge", 0.2647, 0.0984, 0.1873], ["Ge", 0.5954, 0.0574, 0.6357], ["Ge", 0.0967, 0.5205, 0.2977], ["O", 0.534, 0.0531, 0.5005], ["O", 0.549, 0.9558, 0.7384], ["O", 0.1517, 0.9898, 0.7448], ["Ge", 0.3802, 0.7743, 0.5303], ["O", 0.7549, 0.6247, 0.3785], ["O", 0.1423, 0.0238, 0.1298], ["O", 0.7302, 0.9851, 0.6247], ["O", 0.8932, 0.2118, 0.4652], ["O", 0.6694, 0.2687, 0.3712], ["O", 0.3442, 0.5375, 0.8703], ["O", 0.0838, 0.493, 0.4439], ["O", 0.5873, 0.651, 0.0635], ["O", 0.3726, 0.8756, 0.4174], ["Al", 0.5849, 0.3642, 0.2873], ["Al", 0.8143, 0.3101, 0.3965], ["O", 0.0658, 0.8269, 0.639], ["O", 0.3163, 0.8618, 0.6367], ["Ge", 0.4321, 0.4843, 0.765], ["O", 0.451, 0.7369, 0.7885], ["Al", 0.2237, 0.9333, 0.3829], ["O", 0.3811, 0.0373, 0.109], ["Al", 0.5195, 0.9269, 0.3714], ["Al", 0.466, 0.7401, 0.1263], ["Ge", 0.0315, 0.1518, 0.445], ["Al", 0.8189, 0.5476, 0.2479], ["O", 0.7746, 0.5398, 0.9351], ["O", 0.9742, 0.6159, 0.2801], ["O", 0.8722, 0.8467, 0.7458], ["O", 0.4397, 0.277, 0.5207], ["Al", 0.9263, 0.7487, 0.6375], ["O", 0.3693, 0.7515, 0.022], ["O", 0.6719, 0.7564, 0.7684], ["Ge", 0.5673, 0.6721, 0.691], ["Al", 0.7374, 0.661, 0.0142], ["O", 0.7583, 0.1742, 0.0105]]}, "run_times": ["r²SCAN and HSE06 on the channel's crystal in our DFT code (4 atoms): 11 s on 16 vCPUs (Intel Xeon).", "melt, quench and vibrations of the glass with PET-MAD, 6 runs (116 atoms): 2,377 to 3,209 s each on 4 vCPUs (AMD EPYC).", "r²SCAN relaxation of the glass in our DFT code, 6 runs (116 atoms): 170 to 387 s each on 16 vCPUs (AMD EPYC, Intel Xeon).", "levels of the glass in our DFT code, once with HSE06 and twice with dielectric-dependent PBE0, 6 runs (116 atoms): 204 to 743 s each on 16 vCPUs (AMD EPYC, Intel Xeon).", "melt and quench of the insulator on the channel with PET-MAD, 10 runs (304 atoms): 1,402 to 1,992 s each on 16 vCPUs (AMD EPYC).", "r²SCAN relaxation of the stack in our DFT code, 10 runs (394 atoms): 361 to 663 s each on 16 vCPUs (AMD EPYC, Intel Xeon)."]}